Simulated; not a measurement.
{"formula": "Li3Ta7O19", "space_group": "P6_3/m", "property": "Bader charges", "method": {"name": "r²SCAN, with Bader's analysis of the density", "program": "our DFT code", "known_error": "In our tests on over 100 crystals, our DFT code's and VASP's mean charges of an element differed by 0.01 e in the median, and by about 0.3 e at most, in perchlorates, where our DFT code's match a calculation with all the electrons."}, "notes": ["Sites are numbered by element in the order of the structure's list, and are given only where an element's atoms differ by 0.05 e or more.", "A Bader charge is not an oxidation state: in a salt it's usually smaller, and in an alloy it also counts how the atoms share the space.", "Our own script averages the atoms' charges, and gives any maximum of the density on a bond between two like atoms of a non-metal or metalloid to those atoms.", "The values leave out spin–orbit coupling.", "The remaining notes are on the crystal's structure and ground state.", "In a wide-gap oxide of Ti, V, Nb, Ta, Mo or W, the gap in r²SCAN is typically 0 to 15% below the measured edge of absorption, by our tests."], "structure": {"cell": {"a": 6.243, "c": 19.921}, "sites": [["Li", "6g", 0.5, 0, 0], ["Ta", "2b", 0, 0, 0], ["Ta", "12i", 0.0289, 0.3341, 0.155], ["O", "4e", 0, 0, 0.1639], ["O", "4f", "1/3", "2/3", 0.1407], ["O", "6h", 0.0708, 0.3627, 0.25], ["O", "12i", 0.0558, 0.2903, 0.0547], ["O", "12i", 0.088, 0.4217, 0.6496]], "relaxed_in": "r²SCAN", "starting_structure": "a calculated one from the Materials Project"}, "values": {"mean_charges_e": {"Li": 0.91, "Ta": 3.08, "O": -1.28}, "charges_of_unlike_sites_e": {"O1": -1.26, "O2": -1.26, "O3": -1.18, "O4": -1.37, "O5": -1.25}, "mean_basin_volumes_Å3": {"Li": 4.0, "Ta": 8.8, "O": 13.8}}, "ground_state": {"method": "r²SCAN", "program": "our DFT code", "energy_above_hull_meV_per_atom": 66, "magnetic_order": "none"}, "run_times": {"this_property": ["Our DFT code, r²SCAN single point with Bader charges (58 atoms, 72 k-points): 33 s on 16 vCPUs (AMD EPYC)."]}}